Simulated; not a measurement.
{"formula": "In2Te3", "space_group": "C2/m", "property": "band gap under pressure", "method": {"name": "r²SCAN+rVV10, from cells of slightly less and more volume with the shape and atoms relaxed, at 0 K", "program": "dft", "known_error": "In our tests of r²SCAN on nine mostly stiff crystals without moments, the gap's dE/d ln V was on average 1.0 eV from the measured one and its dE/dP 7 meV per GPa, though a soft crystal's error per GPa can be many times that."}, "notes": ["Its molecules, chains or layers are only weakly bound to one another, so the modulus, and any slope per GPa, is rough.", "The slopes leave out spin–orbit coupling, which can change them.", "The remaining notes are on the crystal's structure and ground state.", "Without spin–orbit coupling, a narrow gap in r²SCAN+rVV10 of a compound of Sb, Te, Hg or Tl can be too wide as well as too narrow."], "caution": "Some of these results are doubtful; see the notes after them.", "values": {"gap_slope_with_pressure_meV_per_GPa": null, "gap_slope_with_log_volume_eV": null, "least_direct_gap_slope_with_log_volume_eV": null, "hydrostatic_bulk_modulus_GPa": 17.5}, "structure": {"cell": {"a": 15.112, "b": 4.231, "c": 11.282, "beta": 98.32}, "sites": [["In", "4i", 0.1606, 0, 0.4167], ["In", "4i", 0.3292, 0, 0.9351], ["Te", "4i", 0.1372, 0, 0.8976], ["Te", "4i", 0.3464, 0, 0.3999], ["Te", "4i", 0.4236, 0, 0.745]], "relaxed_in": "r²SCAN+rVV10", "starting_structure": "a calculated one from the Open Quantum Materials Database"}, "ground_state": {"method": "r²SCAN+rVV10", "program": "dft", "energy_above_hull_meV_per_atom": 49, "band_gap_eV": 0.96, "band_gap_with_spin_orbit_eV": 0.86, "magnetic_order": "none"}, "notes_on_the_results": {"notes": ["With 2% less and more volume (steps of 0.02 in ln V), and the shape and atoms relaxed, the pressure changes by +0.38 and −0.32 GPa, which is a bulk modulus of 17.5 GPa. Each 1% of volume changes a by 0.57%, b by 0.11% and c by 0.33%, and the angles too.", "The r²SCAN+rVV10 gap changes by −46 meV when squeezed and by +33 meV when stretched. Those make no single slope. The squeezed side alone gives a dE/d ln V of 2.32 eV and the stretched side 1.64, and neither counts as a result.", "The least direct gap changes by −22 meV when squeezed and by +2 meV when stretched. Those make no single slope. The squeezed side alone gives a dE/d ln V of 1.12 eV and the stretched side 0.10, and neither counts as a result.", "The remaining notes are on the crystal's structure and ground state.", "The crystal lies 49 meV per atom above another structure of this formula, one from our own calculations in space group Cc."]}, "run_times": {"this_property": ["r²SCAN+rVV10 relaxation in a fixed cell, 7 runs (10 atoms, 120 k-points): from 9 s (1 step) to 22 s (5 steps) on 16 vCPUs (AMD EPYC), summing to 2.1 min.", "r²SCAN+rVV10 single point with band energies, 3 runs (10 atoms): from 8 s (36 k-points, bands at 38 k-points) to 9 s (80 k-points, bands at 40 k-points) on 16 vCPUs (AMD EPYC), summing to 25 s.", "Together these used 40 vCPU-minutes."]}}